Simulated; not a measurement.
{"defect": "Al in place of Ga", "place": "4.0 Å into the amorphous InGaZnO₄ from interface 1, amorphous InGaZnO₄ under amorphous Al₂O₃", "stack": "amorphous Al₂O₃ on amorphous InGaZnO₄", "series": ["Al on the Ga site of amorphous InGaZnO₄ in a stack of amorphous Al₂O₃ on amorphous InGaZnO₄, by its depth at interface 1, amorphous InGaZnO₄ under amorphous Al₂O₃"], "model": "The clean cell has 270 atoms and is 11.0 × 11.0 Å in the plane. It repeats 14 Å of amorphous InGaZnO₄ and 11 Å of amorphous Al₂O₃, with no vacuum. The periodic stack has 14 Å of amorphous InGaZnO₄ and 11 Å of amorphous Al₂O₃, with two abrupt interfaces and no hydrogen. Both glasses were melted and quenched together, with walls to keep their cations from mixing, on the learned potential NEP89, and then annealed on the learned potential PET-MAD, while a restraint kept the layers from polarising along the normal. This one was chosen from 8 that r²SCAN relaxed, by their energies, gaps, built-in fields and odd coordinations. r²SCAN aged it by keeping whichever of 630 local disturbances lowered it, and relaxed its atoms and its period at a fixed area. The disorder of so small a cell leaves a built-in field of about 0.4 V/nm in the amorphous InGaZnO₄, in r²SCAN. It is one model of many possible local structures.", "method": "Plane-wave PAW DFT in our DFT code, with waves that fade out about a cutoff of 510 eV and end at 561, the one k-point (¼, ¼, ¼) and 0.01 eV of Gaussian smearing. The meta-GGA r²SCAN and the screened hybrid HSE06 each relaxed all the atoms, at a fixed lattice. The learned potential PET-MAD, which knows no charge, relaxed 50 starts near this site and proposed 16 forms. Rough neutral single points, and then the relaxed states' orbitals, suggested which charges could be stable with the Fermi level between about 0.0 and 2.9 eV on HSE06's scale below. No charge past ±4 was tried, nor past ±2 in a cell that differs from the clean one only by an O atom or an added H. r²SCAN relaxed the likeliest forms, and some that were built by rule, with the charge 0 or −1. In each charge that it held, it also relaxed any new form among the lowest two that another learned potential found from those forms and 32 or more distortions. That search had two rounds, whose starts and forms are counted together, repeats included. The second had more and other distortions, and handed up to twice as many forms to r²SCAN. HSE06 relaxed the lowest of them and further starts, with the charge 0 or −1. Each charge's lowest state was then solved again, in every functional, with a free spin and a search for lower electronic states. A charge counts only if it stays at the defect. Its periodic images are removed by this study's own solution of Komsa and Pasquarello's model, with a Gaussian charge and a fitted dipole between layers of calculated permittivity, lined up at the far atoms. As a check, HSE06 relaxed each state again in a cell of twice the area, without that search. A layer's band edges are calculated apart, in the same functional on a k-mesh, and lined up by the potential at its inner atoms. They are the bulk material's, and lack a thin layer's confinement, though a monolayer's are those of the lone sheet. A crystal's have r²SCAN's shift from spin–orbit coupling, which nothing else has, and a glass's lie in the tails of its bands. No energy has vibrations or temperature.", "known_errors": "Against 10 measured levels of dangling bonds at Si and SiC under SiO₂, HSE06 was 0.58 eV off on average (28% of the gap). That failed our check, as it did no better between like cases than predicting no change. On Si its +1/0 levels were on average 0.31 eV too low (28%), and its 0/−1 levels 0.13 eV too high (12%). On SiC those of a C adatom over a second-layer C, which may not be the measured centre, were 2.01 eV too high (62%). Against 46 measured levels of main-group defects in bulk crystals, placed in the middle of such stacks' channels, HSE06 gave a value for 43, and was 0.13 eV off on average (7% of the gap). That missed our marks, but beat predicting no change between like cases. Against 24 measured levels of transition metals placed likewise, HSE06 was 0.18 eV off on average (13% of the gap). That passed our check. Against 9 measured levels in insulators, which are less surely assigned, HSE06 gave a value for 7, and was 0.54 eV off on average (8% of the insulator's calculated gap), mostly too low. That missed our marks, but beat predicting no change between like cases. Against 36 measured valence offsets at insulators, HSE06 was 0.73 eV off on average (36% of their size), mostly too low. That missed our marks, but beat predicting no change between like cases. HSE06's isotropic hyperfine couplings were a median of 22% from 9 measured ones. That missed our marks, but beat predicting no change between like cases. This stack's HSE06 barrier for holes from amorphous InGaZnO₄ into amorphous Al₂O₃, as a mean over its interfaces, is 1.21 eV (127%) under one laboratory's measurement, and has the opposite sign, so which side's band edge is the higher is probably wrong here. A 4×4 k-mesh moved r²SCAN's formation energies of seven defects by up to 0.03 eV (about 1%) in a stack on Si that is 12 Å wide, and a Si vacancy's by 0.18 eV (about 5%) in one of 11 Å. The search for forms had one round unless the method says two, and it can miss a lower one, above all in a glass. After one round, a harder search put some charge over 0.1 eV lower in r²SCAN in 18 of 70 random defects, by 0.55 eV on average (19% of those formation energies) and up to 1.3. After two, a third round did so in 8 of 50 others, by 0.47 eV on average (23% of those formation energies) and up to 1.0. A state with fewer than two unpaired electrons had our DFT code's light search for lower electronic states, and its standard one lowered none of 180 such states. In 139 defects, VASP's r²SCAN levels on the same structures differed by 0.02 eV on average (0.8% of the first layer's HSE06 gap).", "notes": ["None of the other charges that were tried gave HSE06 a deep level in that range. This cell can't show a shallow level.", "In HSE06 the valence band of amorphous Al₂O₃ reaches into the gap of amorphous InGaZnO₄, to 0.43 eV, so a level or a Fermi level under that lies in that band."], "conventions": "Edges, levels and orbitals count from each functional's own valence edge of amorphous InGaZnO₄, where that layer comes nearest to the defect. A formation energy has the Fermi level there, and exchanges atoms with fcc Al and α-Ga. A solid element has its r²SCAN structure, a dense k-mesh, and no spin unless it's Cr, Mn, Fe, Co or Ni. A hybrid's energy for a metal is a doubtful zero, as the program often warned there of an unstable state, and its search lowered Co and Ni by 0.1 to 0.3 eV an atom. Atoms keep their numbers in the clean stack. The near atoms' places count from the defect's centre, with z across the layers. Each is at its periodic image nearest that, so a bond may cross the cell's edge. An IAO charge is an atom's charge in our DFT code's intrinsic atomic orbitals.", "the_site_in_the_clean_stack_in_HSE06": {"atoms": [{"atom": "Ga2", "bonds_angstrom": ["O 1.809", "O 1.866", "O 1.886", "O 1.896"], "bond_angles_degrees": [91.4, 102.5, 111.9, 112.2, 116.3, 119.0], "iao_charge": 1.06}]}, "band_edges_eV": {"HSE06": {"amorphous InGaZnO₄": {"valence": 0.0, "conduction": 2.62}, "amorphous Al₂O₃": {"valence": 0.43, "conduction": 5.87}}, "HISS": {"amorphous InGaZnO₄": {"valence": 0.0, "conduction": 3.55}, "amorphous Al₂O₃": {"valence": 0.36, "conduction": 6.87}}, "TASK": {"amorphous InGaZnO₄": {"valence": 0.0, "conduction": 2.47}, "amorphous Al₂O₃": {"valence": 0.34, "conduction": 6.45}}, "r²SCAN": {"amorphous InGaZnO₄": {"valence": 0.0, "conduction": 1.51}, "amorphous Al₂O₃": {"valence": 0.4, "conduction": 4.77}}}, "lowest held charges as the Fermi level rises through the gap of amorphous InGaZnO₄": {"HSE06": ["0"], "HISS": ["0"], "TASK": ["0"], "r²SCAN": ["0"]}, "charge_states": [{"charge": "0", "formation_energy_eV": {"HSE06": -2.72, "HISS": -2.87, "r²SCAN": -2.83}, "in_HSE06": {"net_spin_moment_mu_B": 0, "atoms": [{"atom": "Al271", "bonds_angstrom": {"O90": 1.747, "O241": 1.795, "O102": 1.804, "O72": 1.809}, "bond_angles_degrees": [93.8, 103.4, 111.9, 113.2, 115.4, 116.6], "iao_charge": 1.24}], "new_bonds_angstrom": {"O72–Al271": 1.81, "O90–Al271": 1.75, "O102–Al271": 1.8, "O241–Al271": 1.79}, "largest_move_of_a_host_atom_angstrom": {"within 5 Å": 0.09, "beyond": 0.04}, "included_correction_for_periodic_images_eV": 0.0, "near_atoms_angstrom": {"Al271": [0.0, 0.0, 0.0], "O90": [1.43, -0.97, 0.27], "O241": [-1.58, -0.85, 0.07], "O102": [-0.22, 1.38, 1.14], "O72": [0.17, 1.07, -1.45], "Zn56": [-1.39, -2.42, -1.13], "In39": [-0.6, 2.98, -0.14], "Ga7": [-0.18, 0.99, 2.95], "Ga1": [1.83, 1.36, -2.22], "O237": [-0.58, -1.64, -2.8], "Zn41": [3.23, -0.33, -0.55], "Zn59": [-2.42, -1.66, 1.8], "O84": [-1.68, -0.19, 3.06], "O81": [3.0, 1.83, -0.8], "O119": [1.57, 0.35, 3.29], "In40": [2.17, -2.58, 1.45], "In38": [-3.67, 0.2, -0.51]}}, "change of HSE06's formation energy in a cell of twice the area, eV": 0.0, "higher_forms_without_the_electronic_search": {"r²SCAN": [{"eV_higher": 0.09, "net_spin_moment_mu_B": 0, "new_bonds_angstrom": {"Ga7–O83": 2.09, "Ga7–O117": 1.98, "Ga8–O130": 2.17, "O72–Al271": 1.84, "O84–Al182": 2.05, "O90–Al271": 1.75, "O102–Al271": 1.8, "O241–Al271": 1.81}, "broken_bonds_angstrom": {"Ga7–O84": 3.65}}, {"eV_higher": 0.31, "net_spin_moment_mu_B": 0, "new_bonds_angstrom": {"In33–O242": 2.39, "O72–Al271": 1.87, "O82–Al176": 2.15, "O90–Al271": 1.79, "O102–Al271": 1.96, "O237–Al271": 2.0, "O241–Al271": 1.85}, "broken_bonds_angstrom": {"In30–O242": 3.11, "In33–O237": 3.56, "O82–Al149": 2.65}}, {"eV_higher": 0.35, "net_spin_moment_mu_B": 0, "new_bonds_angstrom": {"Ga6–O258": 2.12, "Ga7–O83": 2.09, "Ga7–O117": 1.95, "Ga8–O130": 2.16, "O84–Al271": 1.85, "O90–Al271": 1.82, "O102–Al271": 1.8, "O241–Al271": 1.8}, "broken_bonds_angstrom": {"Ga7–O84": 3.33, "Zn41–O132": 2.73}}, {"eV_higher": 0.4, "net_spin_moment_mu_B": 0, "new_bonds_angstrom": {"Ga6–O258": 2.05, "Ga7–O117": 1.98, "In37–O72": 2.48, "Zn59–O224": 2.13, "O84–Al271": 1.84, "O90–Al271": 1.8, "O102–Al271": 1.8, "Al146–O213": 2.22, "O241–Al271": 1.77}, "broken_bonds_angstrom": {"In31–O117": 2.68, "Zn41–O132": 2.84, "Zn59–O84": 3.49}}]}}], "to_add_to_HSE06's_formation_energies_eV": {"with Al from amorphous Al₂O₃ that is in equilibrium with the element O": 7.49}, "charges_tried_and_not_held": {"HSE06": {"−1": "an electron lay in the stack's own empty states, wholly or in part"}, "r²SCAN": {"−1": "an electron lay in the stack's own empty states, wholly or in part"}}, "agreement_of_the_functionals": {"formation_energies_of_one_sign": "1 of 1"}, "run_times": ["r²SCAN relaxation in our DFT code, 11 runs (270 atoms): 71 to 577 s each on 16 vCPUs (AMD EPYC, AMD EPYC 9755, Intel Xeon, Intel Xeon 6975P-C).", "search of the defect's forms with the learned potential PET-MAD, 2 runs (270 atoms): 202 to 269 s each on 16 vCPUs (AMD EPYC).", "r²SCAN single point with a search for lower states in our DFT code, 3 runs (270 atoms): 135 to 226 s each on 16 vCPUs (AMD EPYC, Intel Xeon 6975P-C).", "r²SCAN rough single points on the proposed forms in our DFT code, 3 runs (270 atoms): 137 to 177 s each on 16 vCPUs (Intel Xeon).", "relaxations with a learned potential, and not DFT, 2 runs (270 atoms): 7 to 11 s each on one shared H100.", "HSE06 relaxation in our DFT code (270 atoms): 19 s on one H200.", "HSE06 single point with a search for lower states in our DFT code (270 atoms): 35 s on one H200.", "HSE06 relaxation in our DFT code, 2 runs (270 atoms): 502 to 981 s each on 16 vCPUs (Intel Xeon 6975P-C, Intel Xeon Platinum 8488C).", "HSE06 relaxation in our DFT code (270 atoms): 584 s on 32 vCPUs (Intel Xeon).", "HSE06 single point with a search for lower states in our DFT code (270 atoms): 693 s on 32 vCPUs (AMD EPYC).", "HISS single point with a search for lower states in our DFT code, 2 runs (270 atoms): 53 to 63 s each on one H100.", "TASK single point with a search for lower states in our DFT code (270 atoms): 13 s on one H100.", "TASK single point with a search for lower states in our DFT code (270 atoms): 129 s on 16 vCPUs (AMD EPYC).", "r²SCAN relaxation in our DFT code (270 atoms): 11 s on one H100.", "HSE06 relaxation in our DFT code (540 atoms): 555 s on 60 vCPUs (Intel Xeon).", "HSE06 relaxation in our DFT code (540 atoms): 34 s on one H100."]}